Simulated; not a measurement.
{"formula": "InAlTe3", "space_group": "Cc", "property": "orbital make-up of the electronic states", "method": {"name": "r²SCAN+rVV10, with Löwdin's projections of the states", "program": "our DFT code", "known_error": "In our tests on 61 crystals, our DFT code and VASP agreed within 0.05 eV on a centre and 1 point on a share nine times in ten, but another choice of orbitals often changes a share by 10 to 60% of itself, and typically moves a centre by 0.1 eV, or by 0.3 for an early metal's d and 0.7 for a metal's p."}, "notes": ["Our DFT code projects the states on free atoms' orbitals, made orthogonal by Löwdin's method, and our own script averages over energy, so counts and shares are approximate.", "A shell's centre is the mean energy of the middle 80% of its filled states, over all its element's atoms, and its marks are the means around their 10% and 90% points. Its count includes its share of the bonds, so a formally empty shell has one too.", "Energies are from the valence-band top, and states are counted down to −17 eV. A shell may have gaps between its marks, so its centre is a mean and needn't be a level. Weight in a distant band can pull a mark far out, and the centre too.", "The shares of the highest filled and the lowest empty state are means over any states that are degenerate with them. Those within 0.3 eV can differ, since a flatter band nearby can outweigh that state.", "The rest of the states lies in shells that aren't named, such as most elements' outer s, or in no orbital, as between the atoms.", "These states are calculated without spin–orbit coupling, which would split In 5p and Te 5p.", "The remaining notes are on the crystal's structure and ground state.", "The gap in r²SCAN+rVV10 is typically 20 to 30% too narrow, by our tests.", "With spin–orbit coupling a gap in r²SCAN+rVV10 is usually too narrow, so it needn't be nearer the real one than the gap without."], "values": {"filled_shells": {"In 5s": {"electrons_per_atom": 1.1, "centre_eV": -6.08, "lower_mark_eV": -11.3, "upper_mark_eV": -3.6}, "In 5p": {"electrons_per_atom": 1.7, "centre_eV": null, "lower_mark_eV": null, "upper_mark_eV": -1.4}, "Al 3p": {"electrons_per_atom": 1.8, "centre_eV": null, "lower_mark_eV": null, "upper_mark_eV": -1.7}, "Te 5s": {"electrons_per_atom": 1.7, "centre_eV": -10.97, "lower_mark_eV": -11.9, "upper_mark_eV": -6.7}, "Te 5p": {"electrons_per_atom": 4.3, "centre_eV": -2.46, "lower_mark_eV": -5.2, "upper_mark_eV": -0.7}}, "shares_within_0.3_eV_of_the_valence_band_top_percent": {"Te 5p": 91, "In 5p": 3, "Al 3p": 2, "Te 5s": 1, "In 5s": 1, "the rest": 2}, "shares_within_0.3_eV_of_the_conduction_band_bottom_percent": {"Te 5p": 38, "In 5s": 35, "Al 3p": 8, "Te 5s": 6, "In 5p": 5, "the rest": 8}, "shares_of_the_highest_filled_state_percent": {"Te 5p": 92, "In 5p": 2, "Al 3p": 2, "Te 5s": 1, "the rest": 3}, "shares_of_the_lowest_empty_state_percent": {"In 5s": 40, "Te 5p": 34, "Al 3p": 10, "Te 5s": 7, "In 5p": 5, "the rest": 5}}, "structure": {"cell": {"a": 7.405, "b": 13.027, "c": 7.349, "beta": 106.73}, "sites": [["In", "4a", 0, 0.2481, 0], ["Al", "4a", 0.0296, 0.4167, 0.5079], ["Te", "4a", 0.3629, 0.0712, 0.6335], ["Te", "4a", 0.3873, 0.4259, 0.6466], ["Te", "4a", 0.4001, 0.2603, 0.0996]], "relaxed_in": "r²SCAN+rVV10", "starting_structure": "a calculated one, made by putting other elements into a structure from the Materials Project or the Crystallography Open Database and relaxing it with the learned potential PET-OMat"}, "ground_state": {"method": "r²SCAN+rVV10", "program": "our DFT code", "energy_above_hull_meV_per_atom": 0, "magnetic_order": "none"}, "notes_on_the_results": {"notes": ["Part of In 5p lies far down, among the s bands, which pull its lower mark down to −11.3 eV, and can pull its centre too, which comes out at −4.44 eV, so neither is given as a value.", "Part of Al 3p lies far down, among the s bands, which pull its lower mark down to −11.3 eV, and can pull its centre too, which comes out at −4.88 eV, so neither is given as a value."]}, "run_times": {"this_property": ["Our DFT code, r²SCAN+rVV10 single point with density of states (10 atoms, 4×4×4 k-mesh, 648-point k-mesh for the density of states): 50 s on 16 vCPUs (AMD EPYC)."]}}